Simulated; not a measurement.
{"formula": "Zr2IrAl3", "space_group": "R-3m", "property": "electric field gradients and quadrupole couplings", "method": {"name": "r²SCAN", "program": "dft", "known_error": "These runs use's own PAW data, which differ from the ground state's."}, "notes": ["The gradients are for atoms at rest. Vzz is the tensor's principal value of largest size. A coupling is the size of eQVzz/h, for the isotope's tabulated quadrupole moment Q (Stone, IAEA, INDC(NDS)-0833, 2021).", "Spin–orbit coupling is left out, which can move the gradients at and beside Ir. In our tests it moved some heavy elements' by next to nothing, and Bi's in Bi₂Se₃ by over half."], "caution": "Some of these results are doubtful; see the notes after them.", "values": {"sites": {"Zr": {"Vzz_1e21_V_per_m2": 0.45, "asymmetry": 0.0, "isotope": "91Zr", "quadrupole_coupling_size_MHz": 1.93, "highest_NQR_line_MHz": 0.578}, "Ir": {"Vzz_1e21_V_per_m2": 13.8, "asymmetry": 0.0, "Vzz_axis": "along c", "isotope": "191Ir", "quadrupole_coupling_size_MHz": 272, "highest_NQR_line_MHz": 136}, "Al": {"Vzz_1e21_V_per_m2": -1.67, "asymmetry": 0.2, "isotope": "27Al", "quadrupole_coupling_size_MHz": 5.92, "highest_NQR_line_MHz": 1.76}}}, "structure": {"cell": {"a": 5.277, "c": 12.694}, "sites": [["Zr", "6c", 0, 0, 0.371], ["Ir", "3a", 0, 0, 0], ["Al", "9d", 0.5, 0, 0.5]], "relaxed_in": "r²SCAN", "starting_structure": "a calculated one from the Alexandria database"}, "ground_state": {"method": "r²SCAN", "program": "dft", "energy_above_hull_meV_per_atom": 20, "magnetic_order": "none"}, "notes_on_the_results": {"notes": ["By Löwdin's projections in the DFT code, Ir's d orbitals hold 8.07 electrons, and dxy + dx²−y² − (dxz + dyz)/2 − dz² is −0.08, with z along the axis of Vzz. These counts move charge from anions to cations, so they compare only between sites with like neighbours, and to about 0.03 electron. A positive imbalance makes Vzz more positive, but uneven p orbitals, which aren't counted, often outweigh it.", "The gradient at Ir is less sure than the known error says.", "At Zr and Al, a coarser mesh of k-points may change the gradient by up to a quarter, or by 0.04 × 10²¹ V/m² where it is small.", "The remaining notes are on the crystal's structure and ground state.", "Another structure of this formula, one from Alexandria in space group P6_3/mmc, lies 10 meV per atom below the crystal."]}, "run_times": {"this_property": ["r²SCAN single point with electric field gradients (6 atoms, 16×16×16 k-mesh): 31 s on 4 vCPUs (Intel Xeon).", "r²SCAN single point with electric field gradients on a coarser k-mesh as a check (6 atoms, 12×12×12 k-mesh): 30 s on 4 vCPUs (Intel Xeon).", "r²SCAN single point (6 atoms, 1,024 k-points): 7 s on 4 vCPUs (AMD EPYC).", "Together these used 4.5 vCPU-minutes."]}}